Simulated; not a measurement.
{"formula": "Pt2Cu5Au2", "space_group": "C2/m", "property": "electric field gradients and quadrupole couplings", "method": {"name": "r²SCAN", "program": "dft", "known_error": "These runs use's own PAW data, which differ from the ground state's."}, "notes": ["The gradients are for atoms at rest. Vzz is the tensor's principal value of largest size. A coupling is the size of eQVzz/h, for the isotope's tabulated quadrupole moment Q (Stone, IAEA, INDC(NDS)-0833, 2021). A site's number counts its element's sites in the structure's order.", "Spin–orbit coupling is left out, which can move the gradients at and beside Pt and Au. In our tests it moved some heavy elements' by next to nothing, and Bi's in Bi₂Se₃ by over half.", "We haven't compared a gradient at Pt with measurement, so the known error doesn't cover it."], "caution": "Some of these results are doubtful; see the notes after them.", "values": {"sites": {"Pt": {"Vzz_1e21_V_per_m2": -1.5, "asymmetry": 0.16}, "Cu1": {"Vzz_1e21_V_per_m2": 2.55, "asymmetry": 0.01, "isotope": "63Cu", "quadrupole_coupling_size_MHz": 13.6, "highest_NQR_line_MHz": 6.79}, "Cu2": {"Vzz_1e21_V_per_m2": 2.07, "asymmetry": 0.01, "isotope": "63Cu", "quadrupole_coupling_size_MHz": 11.0, "highest_NQR_line_MHz": 5.49}, "Cu3": {"Vzz_1e21_V_per_m2": 1.42, "asymmetry": 0.92, "isotope": "63Cu", "quadrupole_coupling_size_MHz": 7.56, "highest_NQR_line_MHz": 4.27}, "Au": {"Vzz_1e21_V_per_m2": -4.75, "asymmetry": 0.36, "Vzz_axis": "along b", "isotope": "197Au", "quadrupole_coupling_size_MHz": 62.9, "highest_NQR_line_MHz": 32.1}}}, "structure": {"cell": {"a": 11.304, "b": 3.858, "c": 5.969, "beta": 108.45}, "sites": [["Pt", "4i", 0.4393, 0, 0.6809], ["Cu", "2a", 0, 0, 0], ["Cu", "4i", 0.2179, 0, 0.3199], ["Cu", "4i", 0.3361, 0, 0.0048], ["Au", "4i", 0.1227, 0, 0.6795]], "relaxed_in": "r²SCAN", "starting_structure": "a calculated one from the Alexandria database"}, "ground_state": {"method": "r²SCAN", "program": "dft", "energy_above_hull_meV_per_atom": 38, "magnetic_order": "none"}, "notes_on_the_results": {"notes": ["By Löwdin's projections in the DFT code, Au's d orbitals hold 9.73 electrons, and dxy + dx²−y² − (dxz + dyz)/2 − dz² is 0.00, with z along the axis of Vzz. These counts move charge from anions to cations, so they compare only between sites with like neighbours, and to about 0.03 electron. A positive imbalance makes Vzz more positive, but uneven p orbitals, which aren't counted, often outweigh it.", "The gradient at Pt is what is left of large parts that cancel.", "The gradient at Au is less sure than the known error says. Those of linear gold(I) were 11 to 38% too small, and those of square-planar gold(III) up to 1.9 mm/s off, most of all where the measured one is near zero.", "At Pt, Cu1, Cu2 and Cu3, a coarser mesh of k-points may change the gradient by up to a quarter, or by 0.04 × 10²¹ V/m² where it is small.", "Where the asymmetry is near 1, Vzz's sign and axis say little."]}, "run_times": {"this_property": ["r²SCAN single point with electric field gradients (9 atoms, 3,402 k-points): 33 s on 16 vCPUs (Intel Xeon).", "r²SCAN single point with electric field gradients on a coarser k-mesh as a check (9 atoms, 1,617 k-points): 34 s on 16 vCPUs (Intel Xeon).", "r²SCAN single point (9 atoms, 784 k-points): 17 s on 16 vCPUs (AMD EPYC).", "Together these used 22 vCPU-minutes."]}}